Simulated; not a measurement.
{"series": "Ions by the loss of H from InH₃₋ₙ(NH2)ₙ, in the gas", "what_changes": "the number of H ligands that NH2 replaces, n", "about": "These values are gathered from the members' own records, and the series may have further members that aren't given here. A pair of members is compared in the methods that have both. The methods disagree on it if two put it in opposite orders, each by more than any stated margin, and it's otherwise too close to tell if one is within that margin. Signs are counted likewise. A percentage is null where the mean size is within the margin. Agreement between methods doesn't show that they're right.", "quantities": [{"quantity": "the threshold at 0 K of dissociative attachment, with the electron on what is lost, in eV", "methods_and_checks": ["A threshold is the least energy that an electron has to bring for the parts at rest, with no barrier or resonance calculated, and a negative one means that the step gives out energy. Single points in PySCF, in a triple-zeta basis with diffuse functions (quadruple zeta for CCSD(T)), on ωB97X-D3(BJ) structures, with a shared spin–orbit shift and, unless the value is vertical, zero-point energy. A member may never have been made. Each ion has the lowest form that any start reached. Other isomers weren't searched for, and may lie lower. Thresholds of attachment aren't checked against measurements."], "members": [{"member": "e⁻ + InH3 → InH2 + H⁻", "ωB97M-V": 2.3, "PBE0-D3(BJ)": 2.33, "r²SCAN-D4": 2.25, "B2GP-PLYP-D3(BJ)": 2.44, "CCSD(T)": 2.32}, {"member": "e⁻ + InH2(NH2) → InH(NH2) + H⁻", "ωB97M-V": 2.33, "PBE0-D3(BJ)": 2.35, "r²SCAN-D4": 2.26, "B2GP-PLYP-D3(BJ)": 2.46, "CCSD(T)": 2.35}, {"member": "e⁻ + InH(NH2)2 → In(NH2)2 + H⁻", "ωB97M-V": 2.32, "PBE0-D3(BJ)": 2.3, "r²SCAN-D4": 2.18, "B2GP-PLYP-D3(BJ)": 2.43, "CCSD(T)": 2.33}], "agreement": {"margin": 0.05, "all methods": {"on_each_member's_sign": {"agree": 3, "disagree": 0}, "on_each_pair's_order": {"agree": 0, "disagree": 0, "too_close_to_tell": 3}}, "PBE0-D3(BJ) against ωB97M-V": {"on_each_member's_sign": {"agree": 3, "disagree": 0}, "on_each_pair's_order": {"agree": 0, "disagree": 0, "too_close_to_tell": 3}, "mean_difference": 0.01, "mean_absolute_difference_as_percent_of_the_mean_size": 1.0, "mean_absolute_difference_in_changes_between_members_as_percent_of_their_mean_size": null}, "r²SCAN-D4 against ωB97M-V": {"on_each_member's_sign": {"agree": 3, "disagree": 0}, "on_each_pair's_order": {"agree": 0, "disagree": 0, "too_close_to_tell": 3}, "mean_difference": -0.0867, "mean_absolute_difference_as_percent_of_the_mean_size": 3.7, "mean_absolute_difference_in_changes_between_members_as_percent_of_their_mean_size": null}, "B2GP-PLYP-D3(BJ) against ωB97M-V": {"on_each_member's_sign": {"agree": 3, "disagree": 0}, "on_each_pair's_order": {"agree": 0, "disagree": 0, "too_close_to_tell": 3}, "mean_difference": 0.127, "mean_absolute_difference_as_percent_of_the_mean_size": 5.5, "mean_absolute_difference_in_changes_between_members_as_percent_of_their_mean_size": null}, "CCSD(T) against ωB97M-V": {"on_each_member's_sign": {"agree": 3, "disagree": 0}, "on_each_pair's_order": {"agree": 0, "disagree": 0, "too_close_to_tell": 3}, "mean_difference": 0.0167, "mean_absolute_difference_as_percent_of_the_mean_size": 0.7, "mean_absolute_difference_in_changes_between_members_as_percent_of_their_mean_size": null}}}, {"quantity": "the threshold at 0 K of dissociative ionisation, in eV", "methods_and_checks": ["A threshold is the least energy that an electron has to bring for the parts at rest, with no barrier or resonance calculated, and a negative one means that the step gives out energy. Single points in PySCF, in a triple-zeta basis with diffuse functions (quadruple zeta for CCSD(T)), on ωB97X-D3(BJ) structures, with a shared spin–orbit shift and, unless the value is vertical, zero-point energy. A member may never have been made. Each ion has the lowest form that any start reached. Other isomers weren't searched for, and may lie lower. The check that follows covers only the members that are marked as within it. On 16 measured thresholds of dissociative ionisation (of halomethanes, three hydrides and three carbonyls), ωB97M-V is off by a mean of 0.25 eV (2.1%), which passes the limit of 3% that was set beforehand, as do its trends."], "members": [{"member": "e⁻ + InH3 → InH2⁺ + H + 2 e⁻", "ωB97M-V": 9.72, "PBE0-D3(BJ)": 9.62, "r²SCAN-D4": 9.72, "B2GP-PLYP-D3(BJ)": 9.6, "CCSD(T)": 9.72}, {"member": "e⁻ + InH2(NH2) → InH(NH2)⁺ + H + 2 e⁻", "note": "InH(NH2)⁺ keeps 1 imaginary mode, of up to 73i cm⁻¹, which pushing the atoms that way didn't remove.", "ωB97M-V": 9.69, "PBE0-D3(BJ)": 9.56, "r²SCAN-D4": 9.67, "B2GP-PLYP-D3(BJ)": 9.58, "CCSD(T)": 9.72}, {"member": "e⁻ + InH(NH2)2 → In(NH2)2⁺ + H + 2 e⁻", "ωB97M-V": 9.71, "PBE0-D3(BJ)": 9.54, "r²SCAN-D4": 9.64, "B2GP-PLYP-D3(BJ)": 9.59, "CCSD(T)": 9.74}], "agreement": {"margin": 0.05, "all methods": {"on_each_member's_sign": {"agree": 3, "disagree": 0}, "on_each_pair's_order": {"agree": 0, "disagree": 0, "too_close_to_tell": 3}}, "PBE0-D3(BJ) against ωB97M-V": {"on_each_member's_sign": {"agree": 3, "disagree": 0}, "on_each_pair's_order": {"agree": 0, "disagree": 0, "too_close_to_tell": 3}, "mean_difference": -0.133, "mean_absolute_difference_as_percent_of_the_mean_size": 1.4, "mean_absolute_difference_in_changes_between_members_as_percent_of_their_mean_size": null}, "r²SCAN-D4 against ωB97M-V": {"on_each_member's_sign": {"agree": 3, "disagree": 0}, "on_each_pair's_order": {"agree": 0, "disagree": 0, "too_close_to_tell": 3}, "mean_difference": -0.03, "mean_absolute_difference_as_percent_of_the_mean_size": 0.3, "mean_absolute_difference_in_changes_between_members_as_percent_of_their_mean_size": null}, "B2GP-PLYP-D3(BJ) against ωB97M-V": {"on_each_member's_sign": {"agree": 3, "disagree": 0}, "on_each_pair's_order": {"agree": 0, "disagree": 0, "too_close_to_tell": 3}, "mean_difference": -0.117, "mean_absolute_difference_as_percent_of_the_mean_size": 1.2, "mean_absolute_difference_in_changes_between_members_as_percent_of_their_mean_size": null}, "CCSD(T) against ωB97M-V": {"on_each_member's_sign": {"agree": 3, "disagree": 0}, "on_each_pair's_order": {"agree": 0, "disagree": 0, "too_close_to_tell": 3}, "mean_difference": 0.02, "mean_absolute_difference_as_percent_of_the_mean_size": 0.2, "mean_absolute_difference_in_changes_between_members_as_percent_of_their_mean_size": null}}}, {"quantity": "the threshold at 0 K of dissociative attachment, with the electron on what remains, in eV", "methods_and_checks": ["A threshold is the least energy that an electron has to bring for the parts at rest, with no barrier or resonance calculated, and a negative one means that the step gives out energy. Single points in PySCF, in a triple-zeta basis with diffuse functions (quadruple zeta for CCSD(T)), on ωB97X-D3(BJ) structures, with a shared spin–orbit shift and, unless the value is vertical, zero-point energy. A member may never have been made. Each ion has the lowest form that any start reached. Other isomers weren't searched for, and may lie lower. Thresholds of attachment aren't checked against measurements."], "members": [{"member": "e⁻ + InH3 → InH2⁻ + H", "ωB97M-V": 1.71, "PBE0-D3(BJ)": 1.59, "r²SCAN-D4": 1.62, "B2GP-PLYP-D3(BJ)": 1.63, "CCSD(T)": 1.63}, {"member": "e⁻ + InH2(NH2) → InH(NH2)⁻ + H", "note": "InH(NH2)⁻ keeps 1 imaginary mode, of up to 91i cm⁻¹, which pushing the atoms that way didn't remove.", "ωB97M-V": 1.57, "PBE0-D3(BJ)": 1.49, "r²SCAN-D4": 1.49, "B2GP-PLYP-D3(BJ)": 1.47, "CCSD(T)": 1.5}, {"member": "e⁻ + InH(NH2)2 → In(NH2)2⁻ + H", "ωB97M-V": 1.27, "PBE0-D3(BJ)": 1.19, "r²SCAN-D4": 1.16, "B2GP-PLYP-D3(BJ)": 1.12, "CCSD(T)": 1.17}], "agreement": {"margin": 0.05, "all methods": {"on_each_member's_sign": {"agree": 3, "disagree": 0}, "on_each_pair's_order": {"agree": 3, "disagree": 0}}, "PBE0-D3(BJ) against ωB97M-V": {"on_each_member's_sign": {"agree": 3, "disagree": 0}, "on_each_pair's_order": {"agree": 3, "disagree": 0}, "mean_difference": -0.0933, "mean_absolute_difference_as_percent_of_the_mean_size": 6.2, "mean_absolute_difference_in_changes_between_members_as_percent_of_their_mean_size": 9.1}, "r²SCAN-D4 against ωB97M-V": {"on_each_member's_sign": {"agree": 3, "disagree": 0}, "on_each_pair's_order": {"agree": 3, "disagree": 0}, "mean_difference": -0.0933, "mean_absolute_difference_as_percent_of_the_mean_size": 6.2, "mean_absolute_difference_in_changes_between_members_as_percent_of_their_mean_size": 6.8}, "B2GP-PLYP-D3(BJ) against ωB97M-V": {"on_each_member's_sign": {"agree": 3, "disagree": 0}, "on_each_pair's_order": {"agree": 3, "disagree": 0}, "mean_difference": -0.11, "mean_absolute_difference_as_percent_of_the_mean_size": 7.3, "mean_absolute_difference_in_changes_between_members_as_percent_of_their_mean_size": 15.9}, "CCSD(T) against ωB97M-V": {"on_each_member's_sign": {"agree": 3, "disagree": 0}, "on_each_pair's_order": {"agree": 3, "disagree": 0}, "mean_difference": -0.0833, "mean_absolute_difference_as_percent_of_the_mean_size": 5.5, "mean_absolute_difference_in_changes_between_members_as_percent_of_their_mean_size": 6.8}}}]}